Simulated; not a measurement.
{"formula": "Ba7CaIr2O12", "space_group": "R32", "property": "lattice thermal conductivity", "of": {"temperature_K": 300}, "method": {"name": "the phonons' Boltzmann equation with three-phonon, four-phonon and isotope scattering but none by spins, and wave-like tunnelling between branches, on forces from r²SCAN", "program": "The DFT code, phono3py 4.13 and FourPhonon 1.3, with our own scripts for the force constants", "known_error": "Our test against measurement left out runs that failed such a check."}, "notes": ["Ba and Ca are ordered here on sites with like surroundings, over which a real sample may mix them at random. The conductivity is the ordered model's. Scattering by disorder is left out, so the disordered alloy's may be several times lower, above all where it mixes unlike masses.", "An element's sites are numbered in the order in which the structure lists them.", "Wavevectors q are in the reciprocal axes of the conventional cell.", "The values leave out spin–orbit coupling.", "The remaining notes are on the crystal's structure and ground state.", "The ground state's two gaps alone don't show whether spin–orbit coupling has inverted the bands.", "The magnetic orders were compared without spin–orbit coupling, which is strong on Ir, and can change which is lowest.", "r²SCAN can choose the wrong magnetic order, or give one to a crystal that really has none."], "caution": "Some of these results are doubtful; see the notes after them.", "values": {"conductivity_W_per_m_K": null}, "structure": {"cell": {"a": 10.262, "c": 12.195}, "sites": [["Ba", "3a", 0, 0, 0], ["Ba", "9d", 0.3645, 0, 0], ["Ba", "9e", 0.6385, 0, 0.5], ["Ca", "3b", 0, 0, 0.5], ["Ir", "6c", 0, 0, 0.2583], ["O", "18f", 0.0202, 0.1739, 0.1599], ["O", "18f", 0.0192, 0.8495, 0.6406]], "relaxed_in": "r²SCAN", "starting_structure": "a guess, made by putting other elements into another crystal's structure, and relaxing or resizing it with learned potentials"}, "ground_state": {"method": "r²SCAN", "program": "dft", "energy_above_hull_meV_per_atom": 8, "magnetic_order": "ferromagnetic", "kind_of_order_is_decided_in_this_method": false}, "notes_on_the_results": {"notes": ["The conductivity isn't settled, since the fitted force constants miss the cubic forces by 40.7%, where the limit is 25%. That is a failure of the fit, which in a magnet or a metal can come of the electrons changing their state as the atoms move.", "The solution itself came to 1.89 W/(m K), as a mean over directions. That and the figures below may be far off, and count as no values. The force constants were fitted to the forces in 64 randomly displaced supercells, without the long-range forces of Born charges, for which the crystal's gap in r²SCAN is too narrow.", "By direction, the solution came to 1.72 W/(m K) in the plane of a and b, and 2.23 along c.", "The forces are those of the ferromagnetic state that was calculated, at 0 K. Its spins then have less symmetry than the crystal, so the fit averages the force constants over their domains, and misses the harmonic forces by 9.1%. Heat that the spins carry is left out, and so is their scattering of phonons. That scattering would lower the lattice's part, above all where the spins are disordered. In our test at 300 K, MnF₂, MnO and MnTe, and NiO and Fe₂O₃ with a U, came out at 0.7 to 1.4 times their measured conductivities, but Cr₂O₃ at 3.4 times.", "The heat capacity is 2.15 MJ/(m³ K). In displacements as large as classical thermal motion's, the cubic forces are 17% of the harmonic ones. The strongest bonds set that figure, which says little of a loosely held atom. Over all the modes, most of which carry little heat, the phonons' widths are on average 4.6% of their frequencies. Four-phonon collisions make 5% of the scattering of those that carry the heat.", "Half of the heat is carried by phonons below 42 cm⁻¹, and nine tenths below 113, in a spectrum that reaches 543. Half is carried by free paths of over 19 nm, in modes that hold 0.66% of the heat capacity. Half is carried by phonons that are faster than 2.2 km/s, and half by those that live longer than 7.1 ps. These medians follow whichever modes still carry the heat, so more scattering can raise them.", "By frequency, in steps of 25 cm⁻¹ from zero, the shares of the heat are 17, 41, 22, 6, 6, 2, 1, 0 and 0%, with 5% above 225. By branch, counted from the lowest at each wavevector, the first 6 carry 19, 25, 30, 4, 2 and 1%, and the other 60 together 19%.", "These are the 8 modes with the largest shares of the heat on this mesh of 375 wavevectors, each with its number of equivalent wavevectors, its frequency, speed and lifetime, and their joint share: branch 3 at q = (1/5, 0, 0), ×6, 32 cm⁻¹, 4.2 km/s, 19 ps, 7.8%; branch 3 at q = (0, 0, 1/5), ×2, 28 cm⁻¹, 4.9 km/s, 31 ps, 4.3%; branch 3 at q = (0, 1/5, 1/5), ×6, 42 cm⁻¹, 4.2 km/s, 11 ps, 3.7%; branch 3 at q = (1/5, 0, 1/5), ×6, 41 cm⁻¹, 4.2 km/s, 10 ps, 3.4%; branch 1 at q = (1/5, 0, 0), ×6, 16 cm⁻¹, 2.3 km/s, 26 ps, 3.3%; branch 2 at q = (1/5, 0, 1/5), ×6, 24 cm⁻¹, 2.4 km/s, 25 ps, 2.8%; branch 2 at q = (1/5, 0, 0), ×6, 18 cm⁻¹, 2.3 km/s, 22 ps, 2.8%; branch 2 at q = (0, 1/5, 1/5), ×6, 22 cm⁻¹, 2.4 km/s, 20 ps, 2.2%. The modes nearest Γ also stand for the longer waves that the mesh misses, so their shares, and those of the lowest frequencies, depend on the mesh.", "It would be 4% higher without four-phonon scattering, the same with one isotope of each element, and the same by relaxation times, which treat every collision as resisting the flow. Tunnelling between modes gives 23% of it, or 0.43 W/(m K), which is left out of the shares of the heat above. Our own correction for the longest sound waves, which phono3py's mesh samples poorly, gives 12% of the conductivity. In grains of 100 nm, whose walls scatter every phonon, it is 1.55 W/(m K), or 82% as much. That includes 0.43 W/(m K) of tunnelling, which was calculated again with the walls' scattering added to the modes' widths. Of the heat in those grains, tunnelling aside, half is carried below 51 cm⁻¹ and nine tenths below 127, and the lowest three branches carry 68%. With tunnelling, the conductivity within such a grain is 1.41 W/(m K) along a, 1.41 along b and 1.83 along c. Tunnelling isn't calculated again for the mean values without four-phonon scattering and with one isotope of each element, but is held at 0.43 W/(m K).", "By the fitted force constants, the lowest optical mode at Γ is 65 cm⁻¹, moving the atoms mostly perpendicular to c, with 83% of its kinetic energy on Ba (42% on Ba2 and 32% on Ba1); and the lowest mode of the waves that double the cell, at q = (1/2, 0, 1/2), is 50 cm⁻¹, moving the atoms mostly perpendicular to c, with 79% of its kinetic energy on Ba (32% on Ba2 and 24% on Ba3) and 13% on Ir. A mode can be low because its atoms are heavy, so these shares needn't show which atom is held most loosely.", "At 300 K its phonons are strongly damped. Heat then also shifts their frequencies, which is left out, and can change the value by a third or more.", "A separate calculation of its harmonic spectrum, by frozen waves, found no imaginary mode at its own wavevectors.", "The remaining notes are on the crystal's structure and ground state.", "The magnetic order is undecided, since the lowest states are too close to rank with confidence.", "The gap depends on the order: in r²SCAN and on the same k-points, another state, with opposed spins and no net moment, has a gap that is 0.19 eV wider.", "A distortion to a lower symmetry strains the crystal by up to 0.6% and shifts atoms by up to 0.04 Å, which is averaged out in the structure that is given.", "Without a U, the gap in r²SCAN of a compound with moments on an open d shell can be several times too narrow."]}, "run_times": {"this_property": ["Drawing of randomly displaced supercells: 2 s on 4 vCPUs (AMD EPYC).", "r²SCAN single point, 68 runs (spin-polarised): from 63 s (66 atoms, 18 k-points) to 12 min (110 atoms, 36 k-points) on 16 vCPUs (AMD EPYC), summing to 4.6 h.", "phono3py and FourPhonon, phonon Boltzmann transport with three-phonon scattering and randomly sampled four-phonon processes, after a fit of force constants to given forces (22 atoms, 375 three-phonon q-points): 7.3 min on 16 vCPUs (AMD EPYC).", "Together these used 75 vCPU-hours."]}}